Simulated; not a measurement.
{"material": "amorphous Zr₆₇W₂₁Si₁₂", "nominal_atomic_percent": {"Si": 12.0, "W": 21.0, "Zr": 67.0}, "how_its_cells_were_made": "The learned potential PET-MAD-S 1.6 cooled 6 melts of about 100 atoms (starting temperature 2600 to 3000 K) at 29 to 33 K/ps, with its pressure corrected to DFT's, to 45% of their starting temperature, and then to 300 K in a few ps. VASP, in r²SCAN at one k-point, without spin, then relaxed each glass's atoms and volume at 0 K. So fast a quench leaves more disorder than a real glass has, and the composition may really crystallise or unmix.", "cell": "Number 6 of 6. One cell's values scatter about the glass's.", "atoms_in_the_cell": {"Si": 12, "W": 21, "Zr": 67}, "structure": {"method": "A learned potential's quench, relaxed in r²SCAN by VASP.", "cubic_cell_side_angstrom": 12.724, "positions_angstrom": {"Si": [[10.59, 12.06, 7.8], [11.59, 3.29, 4.47], [12.28, 3.27, 11.0], [5.53, 2.47, 7.77], [8.86, 1.44, 10.44], [0.7, 6.59, 0.64], [2.56, 5.11, 8.07], [6.14, 5.49, 12.18], [9.8, 6.8, 3.56], [0.87, 9.66, 6.71], [5.22, 2.04, 11.78], [2.56, 7.83, 10.01]], "W": [[12.5, 1.04, 12.5], [4.73, 9.16, 10.49], [4.35, 0.99, 1.2], [10.35, 9.45, 4.08], [10.99, 9.86, 6.51], [1.48, 3.53, 3.92], [6.21, 8.09, 7.32], [6.01, 2.88, 5.3], [6.58, 10.94, 11.42], [4.09, 10.16, 0.35], [7.25, 0.62, 12.35], [1.23, 12.22, 10.5], [8.68, 1.01, 7.93], [4.48, 8.49, 2.28], [2.01, 9.94, 11.57], [7.96, 3.29, 7.1], [10.03, 0.22, 12.49], [8.9, 0.83, 1.92], [9.99, 8.41, 11.35], [2.18, 2.16, 1.84], [5.61, 6.09, 1.88]], "Zr": [[12.38, 5.64, 3.12], [5.14, 5.04, 7.02], [5.16, 6.97, 4.67], [7.45, 8.4, 2.91], [9.06, 11.42, 10.1], [5.09, 6.45, 9.84], [6.43, 8.26, 12.59], [2.21, 2.0, 11.57], [9.83, 4.11, 2.45], [2.48, 10.35, 8.81], [11.05, 8.2, 1.34], [2.29, 5.79, 5.41], [8.53, 6.3, 1.02], [12.16, 7.72, 5.17], [6.24, 11.23, 1.61], [5.74, 9.98, 5.11], [11.88, 10.79, 12.1], [0.1, 8.01, 11.19], [11.95, 10.13, 9.22], [10.13, 5.14, 5.9], [0.12, 4.51, 6.55], [11.16, 11.45, 2.12], [3.97, 3.42, 9.7], [7.49, 5.14, 4.16], [3.65, 1.07, 4.05], [7.72, 8.74, 9.58], [0.69, 7.25, 8.07], [0.51, 12.37, 7.37], [0.42, 3.89, 0.75], [6.49, 1.16, 3.06], [3.53, 11.06, 3.08], [9.84, 3.03, 12.35], [8.32, 11.29, 3.84], [11.66, 1.7, 2.32], [10.67, 12.41, 5.08], [11.16, 5.75, 11.87], [11.13, 2.02, 6.93], [4.49, 3.92, 3.43], [0.75, 1.12, 4.84], [7.84, 5.89, 7.82], [6.97, 3.53, 10.08], [4.07, 12.15, 11.2], [3.62, 7.96, 7.42], [8.88, 2.2, 4.68], [3.88, 4.05, 0.29], [3.4, 7.23, 12.51], [2.67, 6.01, 2.46], [8.85, 10.26, 0.51], [2.51, 8.63, 4.63], [8.47, 5.96, 10.76], [3.37, 0.58, 8.45], [6.94, 3.37, 1.03], [0.49, 10.8, 4.24], [3.06, 11.4, 6.03], [8.58, 8.01, 5.8], [3.08, 2.84, 6.36], [11.45, 0.79, 9.9], [8.29, 10.82, 6.98], [1.51, 5.25, 10.66], [6.24, 0.34, 6.15], [10.23, 3.82, 9.1], [1.41, 9.07, 1.63], [10.45, 7.32, 8.7], [1.69, 12.14, 0.96], [1.01, 2.68, 8.76], [5.6, 10.77, 8.36], [6.38, 0.65, 9.58]]}}, "density": {"method": "The volume that VASP's r²SCAN gave after the learned potential's quench.", "known_error": "Against 31 measured amorphous metals it was 3% high on average, and its root-mean-square error in a change was 9%.", "g_per_cm3": 8.31}, "resistivity": {"method": "Calculated by the Kubo–Greenwood formula, in r²SCAN without spin, by our plane-wave PAW DFT code, at 500 eV on a shifted 3×3×3 mesh. The formula's delta function is broadened to a half-width of 0.1 eV at 1/e of its height. The conductivity is averaged over the axes. The structure is VASP's relaxed one, with no thermal motion, so the temperature enters only by the Fermi function. Spin–orbit coupling, localisation beyond the cell, and a real sample's impurities, voids and surfaces are left out.", "known_error": "It narrowly missed our bar on 93 measured amorphous metals with under 40% of Mn, Fe and Co. It was about 10% low on average, and the root-mean-square error of the logarithm was 26% (32% among films), against 53% for one constant. By a split made afterwards, the 71 that are based on transition metals give 21% against 28%, with 83% of clearly different pairs in the right order, where our bar is 85%. All ten that measure over 300 µΩ cm came out at 0.4 to 0.7 of that. Only one of the 93 held nitrogen, and none was a boride or phosphide of an early transition metal.", "at_300_k_microohm_cm": 154.0, "at_other_broadenings_microohm_cm": {"0.05 eV": 161.0, "0.2 eV": 155.0, "0.4 eV": 153.0}, "notes_on_the_results": {"cautions": ["Among the checked alloys that were calculated at 100 to 200 µΩ cm, one constant did as well as this method (22%), so a small difference from another such alloy may not be real."]}}, "density_of_states": {"method": "Our sums over the same levels, in r²SCAN without spin, by our plane-wave PAW DFT code, each broadened by exp(−x²/s²) with s = 0.15 eV, and counting both spins.", "known_error": "It wasn't checked against measurements. A measured Sommerfeld coefficient is larger than the bare one, by the electrons' coupling to vibrations and spins.", "at_the_fermi_level_per_ev_and_atom": 0.95}, "run_times": ["r²SCAN ground state and Kubo–Greenwood sums in our DFT code (100 atoms): 301 s on 16 vCPUs (AMD EPYC)."]}